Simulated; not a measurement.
{"formula": "La2MnTiS6", "space_group": "P2_1/c", "property": "relaxed structure and formation energy", "method": {"name": "r²SCAN", "program": "dft", "known_error": "On compounds other than oxides and halides in our tests, it missed measured formation enthalpies by 0.06 eV per atom and volumes by 1.6% on average. Its competing phases and elements may have used any of our builds. Put on one zero, their energies agreed within 0.13 meV per atom in nine of ten, but about one magnetic run in fifty ended in another state."}, "notes": ["A learned potential took the relaxation's first steps, and DFT finished it. No distortion of lower symmetry was looked for, except any that an order of spins or orbitals brings, so the crystal may be unstable against one.", "The hull is built from a list of measured and predicted phases of these elements, in the same method. Most of those were relaxed by a learned potential and then loosely by DFT, which in a few left the potential's cell as it was.", "In our tests the cohesive energies of 22 transition metals missed by 0.4 eV per atom on average, and a compound carries its elements' errors in proportion.", "A label such as S1 counts that element's sites, in the structure's order.", "Our list of phases has no other structure of this formula, so none was compared.", "Its gap is called direct or indirect in the zone of the magnetic cell, which is twice as large as the crystal's primitive cell and folds its bands.", "r²SCAN can choose the wrong magnetic order, or give one to a crystal that really has none."], "caution": "Some of these results are doubtful; see the notes after them.", "values": {"formation_energy_eV_per_atom": -1.95, "energy_above_hull_meV_per_atom": 0, "cohesive_energy_eV_per_atom": 5.3, "band_gap_eV": 0.86, "gap_is_direct": false, "least_direct_gap_eV": 0.93, "density_g_per_cm3": 4.42, "volume_Å3_per_atom": 21.54, "magnetic_order": "antiferromagnetic", "kind_of_order_is_decided_in_this_method": true, "net_moment_μB_per_formula_unit": 0.0, "dimensions_of_bonding": 3, "is_polar": false, "nearest_neighbours_Å": {"Ti–S": 2.41, "Mn–S": 2.48, "La–S": 2.86}, "neighbours": {"La": "8 S at 2.86 to 3.24 Å [1 more S at 3.78 Å]", "Mn": "6 S (2 at 2.48, 2 at 2.56 and 2 at 2.61 Å) [MnS₆ octahedron, angles 87 to 93°]", "Ti": "6 S (2 at 2.41, 2 at 2.44 and 2 at 2.49 Å) [TiS₆ octahedron]", "S1": "1 Ti at 2.44 Å, 1 Mn at 2.61 Å and 3 La (1 at 2.90, 1 at 3.03 and 1 at 3.21 Å)", "S2": "1 Ti at 2.49 Å, 1 Mn at 2.56 Å (Ti–S–Mn 144°) and 3 La (1 at 2.95, 1 at 3.02 and 1 at 3.24 Å)", "S3": "1 Ti at 2.41 Å, 1 Mn at 2.48 Å (Ti–S–Mn 147°) and 2 La at 2.86 and 2.89 Å"}, "shortest_distances_of_other_pairs_Å": {"La–Mn": 3.71, "La–Ti": 3.72}, "lowest_mixture_of_other_formulas": [{"formula": "La2S3", "space_group": "Pnma", "share_of_atoms": 0.5, "formation_energy_eV_per_atom": -2.517, "structure_is_from": "the Materials Project"}, {"formula": "TiS2", "space_group": "P-3m1", "share_of_atoms": 0.3, "formation_energy_eV_per_atom": -1.498, "structure_is_from": "the Materials Project"}, {"formula": "MnS", "space_group": "F-43m", "share_of_atoms": 0.2, "formation_energy_eV_per_atom": -1.12, "structure_is_from": "the Materials Project"}], "energy_above_that_mixture_meV_per_atom": -19}, "structure": {"cell": {"a": 6.456, "b": 7.115, "c": 11.352, "beta": 124.31}, "sites": [["La", "4e", 0.2149, 0.0964, 0.7488], ["Mn", "2a", 0, 0, 0], ["Ti", "2d", 0.5, 0, 0.5], ["S", "4e", 0.1386, 0.1827, 0.4495], ["S", "4e", 0.2716, 0.6971, 0.448], ["S", "4e", 0.3586, 0.0215, 0.2532]], "relaxed_in": "r²SCAN", "before_relaxation": {"source": "a calculated one from the Alexandria database", "space_group": "P2_1/c", "cell": {"a": 6.431, "b": 7.119, "c": 11.311, "beta": 124.28}, "sites": [["La", "4e", 0.2127, 0.0985, 0.7486], ["Mn", "2a", 0, 0, 0], ["Ti", "2d", 0.5, 0, 0.5], ["S", "4e", 0.1363, 0.1832, 0.4495], ["S", "4e", 0.2717, 0.6951, 0.4485], ["S", "4e", 0.3571, 0.0203, 0.2516]]}}, "notes_on_the_results": {"notes": ["Through its 8 S, La shares faces with 1 Mn and 1 Ti, edges with 4 La, 2 Mn and 2 Ti, and corners with 6 La, 1 Mn and 1 Ti. Through its 6 S, Mn shares faces with 2 La, edges with 4 La, and corners with 2 La and 6 Ti. Through its 6 S, Ti shares faces with 2 La, edges with 4 La, and corners with 2 La and 6 Mn.", "The formation energy is relative to double hcp La, antiferromagnetic δ-Mn (lower in r²SCAN than its usual form), ω-Ti (lower in r²SCAN than its usual form) and orthorhombic S₈.", "The MnS in the mixture lies 45 meV per atom below its usual form, which is in space group Fm-3m (COD 9008675).", "The relaxed crystal is itself among the listed phases, one from Alexandria.", "Without a U, the gap in r²SCAN of a compound with moments on an open d shell can be several times too narrow."]}, "run_times": {"relaxation_and_ground_state": ["The learned potential PET-OMat, first guess at the structure, which DFT may not use (20 atoms): 14 s on 4 vCPUs (AMD EPYC).", "r²SCAN single point (20 atoms, 24 k-points, spin-polarised): 27 s on 4 vCPUs (AMD EPYC).", "r²SCAN single point, 15 runs (spin-polarised): from 8 s (20 atoms, 36 k-points, light settings) to 58 s (40 atoms, 48 k-points) on 16 vCPUs (AMD EPYC), summing to 4.9 min.", "r²SCAN relaxation (20 atoms, 48 k-points, spin-polarised, 5 steps): 25 s on 16 vCPUs (AMD EPYC).", "r²SCAN single point with band energies, 2 runs (40 atoms, 48 k-points, spin-polarised): 1.9 min (bands at 38 k-points) and 3.2 min (bands at 105 k-points) on 16 vCPUs (AMD EPYC).", "Together these used 2.8 vCPU-hours."]}}